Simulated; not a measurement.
{"formula": "Ba3SiI2", "space_group": "Fddd", "property": "spin–orbit splittings at the band edges", "method": {"name": "r²SCAN with spin–orbit coupling", "program": "dft", "known_error": "In our tests on 11 semiconductors with no atom heavier than tellurium, r²SCAN's split-off energies were typically 5% under the measured ones (in Carrier and Wei, arXiv:cond-mat/0403409), while its gaps are usually too narrow, and its spin splittings have had only one test against measurement (Sakano et al., arXiv:1205.3005)."}, "notes": ["The bands, and so the gap, were made self-consistent with spin–orbit coupling, with no atom moved.", "The crystal has an inversion, which with time reversal keeps every level twofold, so no band's spins are split.", "Coordinates of k are in the reciprocal axes of the conventional cell."], "caution": "The crystal's structure or ground state is in some doubt; see the notes after the results.", "structure": {"origin_choice": 2, "cell": {"a": 10.042, "b": 14.042, "c": 29.523}, "sites": [["Ba", "16e", 0.3347, 0.125, 0.125], ["Ba", "32h", 0.1099, 0.357, 0.2158], ["Si", "16g", 0.125, 0.125, 0.0408], ["I", "16g", 0.125, 0.125, 0.3789], ["I", "16g", 0.125, 0.125, 0.5479]], "relaxed_in": "r²SCAN+rVV10", "starting_structure": "a measured one from the Crystallography Open Database"}, "values": {"r²SCAN_gap_without_the_coupling_eV": 0.31, "r²SCAN_gap_with_the_coupling_eV": 0.3, "valence_top_at": "Γ", "conduction_bottom_at": "near k = (0, 0.96, 0)", "valence_spin_splitting_meV": 0, "valence_spin_splitting_coefficient_α_eV_Å": 0, "conduction_spin_splitting_meV": 0, "conduction_spin_splitting_coefficient_α_eV_Å": 0}, "ground_state": {"method": "r²SCAN+rVV10", "program": "dft", "energy_above_hull_meV_per_atom": 0, "magnetic_order": "none"}, "notes_on_the_results": {"notes": ["Without the coupling, neither edge is a threefold level that lies clear of the other bands, so no split-off energy is given.", "The remaining notes are on the crystal's structure and ground state.", "The ground state's band edges weren't searched for again with spin–orbit coupling, so its gap with that may be too wide.", "In r²SCAN+rVV10, a gap as narrow as this crystal's is often half the real one, or less."]}, "run_times": {"this_property": ["r²SCAN single point, 2 runs (24 atoms): 17 s (15 k-points) and 32 s (48 k-points) on 4 vCPUs (Intel Xeon 6975P-C).", "r²SCAN single point with band energies, 3 runs (24 atoms, 32 k-points): from 72 s (bands at 10 k-points) to 3.7 min (bands at 19 k-points) on 4 vCPUs, summing to 8.2 min.", "r²SCAN+SOC single point with band energies (24 atoms, 25 k-points, with a search for the band edges over many further k-points): 52 s on 16 vCPUs (AMD EPYC).", "Together these used 50 vCPU-minutes."]}}